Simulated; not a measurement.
{"formula": "Hg2RuBr8", "space_group": "P-1", "property": "effective masses", "method": {"name": "r²SCAN+rVV10 without spin–orbit coupling or phonons, as the bare bands' conductivity masses, averaged over each edge's carriers at 300 K", "program": "The DFT code and BoltzTraP2 26.3.1"}, "notes": ["A carrier's mass is the harmonic mean over directions.", "The distance to the next band is the least at one k-point, among the states within 0.1 eV of the edge.", "Spin–orbit coupling on its heavy atoms can change the masses markedly.", "The moments are held in their order, which a real crystal may have lost at 300 K. Another order, even of nearly the same energy, can halve or double a heavy mass.", "Values are capped at 50 mₑ. A heavier mass is only rough, and the interpolation's noise can make it far too light.", "The remaining notes are on the crystal's structure and ground state.", "Without a U, the gap in r²SCAN+rVV10 of a compound with moments on an open d shell can be several times too narrow.", "The magnetic orders were compared without spin–orbit coupling, which is strong on Ru, and can change which is lowest.", "r²SCAN+rVV10 can choose the wrong magnetic order, or give one to a crystal that really has none."], "caution": "Some of these results are doubtful; see the notes after them.", "values": {"electron_mass_mₑ": 3.8, "electron_masses_by_direction_mₑ": {"at 2° from c": 2.1, "at 2° from a": 3.2, "normal to the ac plane": "over 50"}, "electron_mass_within_layers_mₑ": 4.3, "electron_density_of_states_mass_mₑ": 4.9, "effective_density_of_conduction_states_at_300_K_per_cm3": 2.7e+20, "distance_to_the_next_conduction_band_of_its_spin_eV": 0.28, "hole_mass_mₑ": 15, "hole_masses_by_direction_mₑ": {"at 18° from [1−1−1]": 11, "at 15° from c": 15, "at 26° from [110]": 27}, "hole_mass_within_layers_mₑ": 15, "hole_density_of_states_mass_mₑ": 10, "effective_density_of_valence_states_at_300_K_per_cm3": 8e+20, "distance_to_the_next_valence_band_of_its_spin_eV": 0.05}, "structure": {"cell": {"a": 6.757, "b": 7.156, "c": 7.399, "alpha": 113.19, "beta": 90.44, "gamma": 90.16}, "sites": [["Hg", "2i", 0.476, 0.7268, 0.7218], ["Ru", "1a", 0, 0, 0], ["Br", "2i", 0.1412, 0.6529, 0.8947], ["Br", "2i", 0.1565, 0.0971, 0.3268], ["Br", "2i", 0.2977, 0.1144, 0.8721], ["Br", "2i", 0.3519, 0.6298, 0.3436]], "relaxed_in": "r²SCAN+rVV10", "starting_structure": "a calculated one from the Alexandria database"}, "ground_state": {"method": "r²SCAN+rVV10", "program": "dft", "energy_above_hull_meV_per_atom": 19, "magnetic_order": "antiferromagnetic"}, "notes_on_the_results": {"notes": ["Electrons: 2.15 mₑ at 2° from c, 3.23 at 2° from a and 260 normal to the ac plane, with a harmonic mean of 3.85. Within the layers the mass runs from 3.22 mₑ along a to 6.41 along [011], with a harmonic mean of 4.29. Their density-of-states mass, with all bands and valleys, is 4.86 mₑ. At the edge's own wavevector, the next band of its spin lies 0.42 eV higher. Among the states within 0.1 eV of the edge, that vertical distance falls to about 0.28 eV.", "The gap of these bands, 0.41 eV, is well under HSE06's, 1.29, so their edges may be other states than the real ones, or have other shapes.", "The magnetic cell is twice as large as the crystal's primitive cell. That folds the bands, so the next band can be the same one, brought from another wavevector.", "The remaining notes are on the crystal's structure and ground state.", "The crystal's relaxation began in space group C2/m with 11 atoms in the primitive cell, and didn't keep that symmetry."], "on_the_method": {"known_error": "We have no test on magnets or on bands as narrow as its electrons' and holes', whose masses depend strongly on the functional, and whose real carriers often hop as small polarons."}}, "run_times": {"this_property": ["r²SCAN+rVV10 single point with band energies, 6 runs (22 atoms, 60 k-points, spin-polarised): from 34 s (bands at 2 k-points) to 4.2 min (bands at 272 k-points) on 16 vCPUs (Intel Xeon), summing to 13 min.", "BoltzTraP2, band interpolation and Boltzmann transport (22 atoms, 20 bands, 336 irreducible k-points): 8 s on 4 vCPUs (AMD EPYC).", "Together these used 3.5 vCPU-hours."]}}